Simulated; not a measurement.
{"material": "amorphous C₅₅H₃₉Si₆ at 1.590 g/cm³", "family": "covalent amorphous films", "design": {"base": "C", "second": "H", "second_percent": 39, "third": "Si", "third_percent": 6, "fourth": null, "fourth_percent": 0, "packing": 65}, "nominal_atomic_percent": {"C": 55.0, "H": 39.0, "Si": 6.0}, "method": "One cell of this glass, which learned potentials quenched from the melt and DFT then relaxed. One cell's values scatter about the glass's. Springs hindered gas molecules from forming while it was hot, and where there is Si they also hinder any O from bonding to C or H. The density is an input. So fast a quench leaves far more dangling bonds than a real film has, and the composition may really crystallise or unmix. VASP then calculated the cells in r²SCAN+rVV10 at one k-point, without spin. A cell counts as relaxed if no force is over 0.15 eV/Å. A learned potential proposes how the ions follow a strain or a field, and directions in which it slides are pinned. That can leave one cell's modulus a fifth too high. The moduli are Voigt's averages, an upper bound. Neighbours are counted within 0.4 Å of the sum of their covalent radii but not across four-membered rings, and their means are over the atoms other than hydrogen. The mean bond length averages each kind of bond's median, and leaves out bonds to hydrogen. The formation energy is from the elements' crystals and molecules, whose runs had their own cutoff and k-meshes, with no correction. The electrons' responses are plain r²SCAN's. The spectrum is of independent electrons on a finer mesh, with the empty bands raised by HSE06's shift. The index is at 633 nm, from ε∞ in a finite field, with that spectrum's dispersion. A defect's absorption can pull a cell's index below √ε∞.", "check_against_measurements": {"summary": "Against measurements on deposited films, at their measured densities, this method's mean error, and its root-mean-square error in a change, were: Young's modulus 15% high and 31% (9 cases, and 4 with no value); index 31% high and 76% (10 cases, and 7 with no value); dielectric constant κ 4% low and 23% (13 cases, and 1 with no value). Over amorphous materials of all sorts, they were 1% high and 2% for 50 bond lengths, and 1% high and 13% for 53 coordination numbers. The index did no better than predicting no change. No formation energy or thermal conductivity was compared.", "properties": {"Young's modulus": {"bar": "missed, with an error in a change of 31%, against a bar of 22% and 143% for predicting no change", "least_change_taken_as_resolved": "37%"}, "dielectric constant κ": {"bar": "missed, with an error in a change of 23%, against a bar of 15% and 40% for predicting no change", "least_change_taken_as_resolved": "27%"}, "mean bond length": {"bar": "missed, with an error in a change of 2.7% among films, against a bar of 2% and 22% for predicting no change", "least_change_taken_as_resolved": "4%"}, "mean coordination number": {"bar": "missed, with an error in a change of 13% (15% among films), against a bar of 10% and 69% for predicting no change", "least_change_taken_as_resolved": "17%"}}, "failed": {"refractive index": "an error in a change of 76%, against a bar of 3.5% and 18% for predicting no change"}}, "atoms_in_the_cell": {"C": 76, "H": 54, "Si": 9}, "density_g_per_cm3": 1.59, "youngs_modulus_gpa": 62.889, "mean_coordination": 3.294, "mean_bond_length_angstrom": 1.564, "formation_energy_ev_per_atom": 0.188, "pressure_gpa": -0.21, "bulk_modulus_gpa": 44.327, "shear_modulus_gpa": 24.886, "hse06_gap_between_levels_at_gamma_ev": 0.091, "failures": ["It gave no response to a field. Its gap in r²SCAN is under 0.25 eV, which is too narrow for a finite field."], "structure_from_the_learned_potential": {"cubic_cell_side_angstrom": 10.841, "positions_angstrom": {"C": [[10.833, 10.716, 9.782], [8.259, 0.275, 2.399], [2.588, 10.701, 7.525], [4.464, 5.227, 5.582], [7.606, 10.085, 0.166], [5.925, 7.244, 4.027], [6.286, 8.798, 9.383], [0.875, 9.918, 1.364], [0.354, 5.003, 0.983], [9.7, 10.149, 7.562], [10.788, 3.716, 0.69], [0.923, 7.656, 7.951], [6.426, 4.138, 1.584], [2.09, 7.873, 10.676], [0.189, 2.698, 1.674], [6.905, 8.801, 5.733], [4.243, 5.17, 0.131], [1.242, 8.809, 10.077], [6.055, 1.028, 2.909], [8.343, 5.859, 5.931], [6.971, 9.083, 7.086], [7.079, 5.203, 0.68], [0.69, 8.789, 8.761], [5.356, 8.726, 0.77], [5.272, 1.567, 4.04], [2.253, 7.908, 1.19], [6.06, 7.775, 5.273], [7.598, 1.652, 4.522], [1.079, 4.413, 3.204], [10.278, 10.323, 6.197], [1.47, 8.65, 3.434], [7.964, 7.68, 2.606], [6.35, 8.325, 8.087], [0.405, 2.436, 4.148], [2.054, 0.884, 8.474], [10.336, 4.522, 6.838], [0.62, 3.096, 2.938], [6.307, 2.048, 5.102], [8.508, 5.711, 4.403], [10.071, 3.476, 10.239], [8.867, 7.035, 3.66], [4.411, 9.886, 0.57], [10.197, 1.946, 6.726], [6.872, 10.226, 9.689], [0.499, 0.22, 2.166], [10.59, 9.807, 8.608], [5.709, 0.476, 9.863], [6.6, 7.767, 2.831], [1.046, 0.908, 9.357], [0.201, 3.206, 6.553], [0.092, 1.092, 4.478], [5.834, 8.016, 10.455], [6.063, 0.632, 1.543], [3.946, 1.624, 4.229], [0.624, 9.592, 4.155], [0.702, 9.86, 10.819], [7.407, 0.96, 3.375], [1.258, 4.531, 4.621], [0.032, 9.325, 5.402], [7.341, 0.068, 1.255], [0.324, 5.589, 6.986], [0.946, 5.35, 2.206], [8.668, 8.098, 1.411], [0.423, 0.042, 3.576], [5.607, 8.477, 2.087], [8.465, 8.947, 0.341], [10.79, 6.781, 7.656], [3.508, 4.853, 7.933], [8.842, 4.704, 6.814], [1.561, 8.831, 2.012], [10.476, 0.817, 5.777], [5.054, 0.455, 0.447], [0.684, 3.383, 5.162], [3.9, 1.437, 0.506], [3.473, 5.173, 6.553], [0.103, 1.338, 1.423]], "H": [[9.137, 2.201, 6.683], [3.79, 9.741, 10.528], [9.1, 0.904, 2.091], [1.957, 7.381, 7.734], [2.637, 1.803, 8.478], [8.713, 10.197, 2.779], [4.918, 8.984, 2.76], [3.235, 1.27, 3.496], [7.484, 9.39, 5.032], [10.322, 1.576, 7.739], [6.37, 3.184, 1.046], [2.919, 7.197, 1.66], [1.829, 10.264, 6.882], [8.556, 1.863, 4.955], [7.601, 5.27, 3.984], [7.291, 5.998, 6.169], [9.027, 7.807, 4.418], [8.819, 6.785, 6.241], [3.249, 5.581, 10.834], [1.025, 1.809, 9.955], [9.559, 7.492, 1.269], [0.037, 8.305, 5.753], [8.472, 4.881, 7.832], [7.623, 5.931, 1.271], [3.76, 3.51, 2.336], [0.177, 5.785, 0.251], [3.746, 9.931, 1.431], [2.538, 4.948, 8.426], [9.848, 6.907, 3.205], [9.045, 8.664, 10.307], [9.312, 4.998, 4.196], [7.03, 3.937, 2.47], [7.807, 4.738, 0.018], [5.883, 7.368, 7.882], [9.361, 2.649, 10.296], [10.635, 1.124, 0.432], [10.742, 3.28, 9.401], [9.523, 4.374, 9.956], [8.349, 3.785, 6.5], [4.903, 0.102, 9.225], [3.165, 1.191, 10.587], [5.476, 4.958, 5.899], [3.398, 1.396, 1.47], [5.416, 7.34, 6.03], [1.158, 6.387, 2.402], [9.915, 0.366, 10.089], [1.058, 3.151, 7.235], [3.535, 2.056, 5.134], [2.594, 7.139, 10.066], [6.169, 3.122, 5.282], [9.79, 6.947, 8.042], [3.068, 9.873, 8.054], [4.221, 2.462, 0.344], [3.348, 0.312, 6.888]], "Si": [[4.622, 4.621, 1.897], [7.844, 10.517, 7.874], [6.418, 1.386, 6.952], [5.832, 2.225, 8.899], [5.79, 6.129, 10.476], [2.48, 7.458, 4.392], [1.815, 5.738, 5.864], [4.792, 4.449, 9.194], [4.432, 6.087, 3.892]]}}, "structure_relaxed_by_dft": {"cubic_cell_side_angstrom": 10.841, "positions_angstrom": {"C": [[0.027, 10.713, 9.807], [8.321, 0.394, 2.348], [2.741, 10.416, 7.661], [4.486, 5.192, 5.595], [7.622, 10.133, 0.155], [5.849, 7.301, 4.057], [6.275, 8.816, 9.42], [0.986, 9.911, 1.372], [0.299, 5.043, 0.958], [9.69, 10.146, 7.589], [0.004, 3.73, 0.639], [0.883, 7.642, 7.971], [6.446, 4.16, 1.552], [2.099, 7.817, 10.677], [0.23, 2.726, 1.642], [6.933, 8.776, 5.773], [4.215, 5.162, 0.179], [1.266, 8.779, 10.089], [6.088, 1.069, 2.884], [8.285, 5.871, 5.931], [7.02, 9.046, 7.133], [7.082, 5.238, 0.64], [0.659, 8.755, 8.798], [5.275, 8.781, 0.801], [5.297, 1.497, 4.058], [2.265, 7.837, 1.197], [6.006, 7.823, 5.313], [7.631, 1.797, 4.455], [0.907, 4.462, 3.214], [10.286, 10.303, 6.219], [1.494, 8.616, 3.45], [7.894, 7.712, 2.601], [6.384, 8.295, 8.129], [0.345, 2.431, 4.157], [2.107, 0.726, 8.383], [10.27, 4.532, 6.844], [0.502, 3.138, 2.936], [6.314, 2.092, 5.084], [8.394, 5.715, 4.395], [10.194, 3.466, 10.152], [8.8, 7.021, 3.635], [4.365, 9.96, 0.587], [10.123, 1.936, 6.73], [6.84, 10.252, 9.693], [0.623, 0.234, 2.159], [10.555, 9.777, 8.654], [5.692, 0.508, 9.859], [6.534, 7.824, 2.856], [1.053, 0.868, 9.206], [0.122, 3.201, 6.563], [0.058, 1.072, 4.48], [5.791, 8.061, 10.501], [6.076, 0.676, 1.53], [3.982, 1.372, 4.286], [0.634, 9.582, 4.153], [0.766, 9.849, 10.83], [7.464, 1.089, 3.323], [1.104, 4.549, 4.637], [0.046, 9.317, 5.41], [7.36, 0.11, 1.231], [0.265, 5.61, 6.963], [0.805, 5.409, 2.214], [8.626, 8.114, 1.392], [0.439, 0.031, 3.58], [5.509, 8.525, 2.121], [8.507, 8.998, 0.342], [10.727, 6.81, 7.601], [3.506, 4.901, 7.957], [8.777, 4.706, 6.825], [1.623, 8.8, 2.022], [10.443, 0.803, 5.788], [5.048, 0.511, 0.446], [0.606, 3.364, 5.168], [3.911, 1.518, 0.519], [3.471, 5.175, 6.562], [0.411, 1.359, 1.376]], "H": [[9.057, 2.179, 6.664], [3.731, 9.826, 10.547], [9.123, 1.03, 1.968], [1.922, 7.331, 7.826], [2.631, 1.672, 8.214], [8.8, 10.351, 2.773], [4.818, 9.028, 2.804], [3.303, 0.969, 3.541], [7.566, 9.308, 5.063], [10.238, 1.577, 7.753], [6.369, 3.212, 1.002], [2.871, 7.072, 1.67], [2.058, 9.935, 6.954], [8.579, 2.096, 4.864], [7.444, 5.33, 4.005], [7.242, 6.042, 6.204], [9.041, 7.786, 4.384], [8.802, 6.787, 6.217], [3.198, 5.527, 0.042], [0.916, 1.888, 9.539], [9.494, 7.462, 1.261], [0.063, 8.294, 5.758], [8.391, 4.879, 7.843], [7.642, 5.958, 1.232], [3.835, 3.467, 2.424], [0.122, 5.819, 0.216], [3.705, 10.031, 1.455], [2.544, 5.078, 8.459], [9.754, 6.83, 3.138], [9.147, 8.744, 10.333], [9.148, 4.953, 4.158], [7.085, 3.947, 2.414], [7.79, 4.778, 10.786], [5.95, 7.314, 7.937], [9.699, 2.494, 10.097], [0.601, 1.193, 0.342], [0.051, 3.564, 9.314], [9.428, 4.227, 9.977], [8.285, 3.782, 6.51], [4.873, 0.155, 9.226], [3.155, 1.28, 10.609], [5.499, 4.949, 5.94], [3.431, 1.495, 1.499], [5.328, 7.439, 6.073], [0.998, 6.448, 2.426], [9.994, 0.405, 10.192], [0.976, 3.134, 7.256], [3.544, 1.689, 5.229], [2.56, 7.053, 10.062], [6.093, 3.167, 5.201], [9.713, 7.021, 7.934], [3.099, 9.632, 8.339], [4.251, 2.538, 0.342], [3.606, 10.774, 7.094]], "Si": [[4.637, 4.611, 1.935], [7.809, 10.563, 7.893], [6.383, 1.41, 6.924], [5.921, 2.285, 8.907], [5.734, 6.175, 10.503], [2.479, 7.421, 4.418], [1.791, 5.713, 5.87], [4.766, 4.445, 9.242], [4.415, 6.066, 3.913]]}}, "run_times": ["melt and quenches on learned NEPs in LAMMPS, and an anneal on PET-MAD-S 1.6, 6 runs (138 to 140 atoms): 6,560 to 7,832 s each on 4 vCPUs (AMD EPYC).", "r²SCAN+rVV10 relaxation in VASP, 6 runs (138 to 140 atoms): 470 to 3,199 s each on 16 vCPUs (AMD EPYC, Intel Xeon).", "r²SCAN response to a field in VASP, with no result, 3 runs: 83 to 111 s each on 16 vCPUs (AMD EPYC).", "r²SCAN+rVV10 elastic constants in VASP, 5 runs (138 to 140 atoms): 638 to 1,659 s each on 16 vCPUs (AMD EPYC, Intel Xeon).", "HSE06 levels in VASP, 4 runs (138 to 139 atoms): 86 to 1,903 s each on 16 vCPUs (AMD EPYC, Intel Xeon).", "r²SCAN optical spectrum in VASP, 4 runs (138 to 139 atoms): 338 to 611 s each on 16 vCPUs (AMD EPYC, Intel Xeon).", "r²SCAN response to a field in VASP (138 atoms): 2,496 s on 16 vCPUs (AMD EPYC).", "a step, with no result: 9,269 s on 16 vCPUs (AMD EPYC).", "r²SCAN+rVV10 force constants in VASP (138 atoms): 681 s on 16 vCPUs (AMD EPYC).", "r²SCAN+rVV10 elastic constants in VASP, with no result: 698 s on 16 vCPUs (AMD EPYC)."]}